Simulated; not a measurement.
{"formula": "MgVRh2", "space_group": "P4/mmm", "property": "magnetocrystalline anisotropy and orbital moments", "method": {"name": "r²SCAN with spin–orbit coupling, in the projected form, by second variation, summed by tetrahedra", "program": "dft", "known_error": "On 20 ferromagnetic metals in our tests, given their measured structures and orders, it had the measured easy direction for 16 and the anisotropy constant within a factor of two for 10, but another order can reverse its sign. r²SCAN has no unique form for spins that can tilt. On 60 random magnets with small cells, in the DFT code but with smearing, older PAW data and coarser k-meshes, the spin–orbit part in its multicollinear form, which we trust less, differed from the projected form's by a median of 21%, and had the other sign for 6. In the projected form, second variation came within 10% of self-consistent runs for 56 of the 58 of those that had both."}, "notes": ["These values belong to the calculated collinear order, which may well not be the real one, and another order would have others.", "The anisotropy is for 0 K, and includes the dipolar energy. We haven't tested the orbital moments against measurements.", "The remaining notes are on the crystal's structure and ground state.", "r²SCAN can give a metal moments that are too large, or that the real one lacks, and can choose the wrong order."], "caution": "The crystal's structure or ground state is in some doubt; see the notes after the results.", "structure": {"cell": {"a": 2.99, "c": 6.337}, "sites": [["Mg", "1a", 0, 0, 0], ["V", "1b", 0, 0, 0.5], ["Rh", "2h", 0.5, 0.5, 0.2646]], "relaxed_in": "r²SCAN", "starting_structure": "a calculated one from the Alexandria database"}, "values": {"anisotropy_constant_MJ_per_m3": 0.18, "anisotropy_energy_meV_per_magnetic_atom": 0.064, "easy_axis": "c", "hard_axis": "a", "direction_is_clear_of_the_k_point_error": true, "orbital_moments_μB": {"spins along c": {"V": 0.013}, "spins along b": {"V": 0.0}}}, "ground_state": {"method": "r²SCAN", "program": "dft", "energy_above_hull_meV_per_atom": 12, "magnetic_order": "antiferromagnetic"}, "notes_on_the_results": {"notes": ["In the calculated order, spins are opposed in 1/4 of the V–V pairs at 2.99 Å and in half at 4.23 Å. The real crystal's pattern can be another.", "Spin–orbit coupling is added to the collinear state by second variation. In r²SCAN the spin moments within atomic spheres are V ±1.03; Rh ±0.12 and 0.00 μB.", "The easiest direction is c. Spins along b cost 0.064 meV per magnetic atom more, and along a, the hardest, 0.074. The barrier between the first two is K = 0.180 MJ/m³, to within about 0.029 from the k-points and how they are summed. The order has less symmetry than the crystal, and this is for the domain whose spins are reversed by the shortest step along b and kept by that along a.", "In meV per magnetic atom, the energy along b less that along c is made of +0.080 from spin–orbit coupling in second variation with smearing, −0.020 from removing the smearing and +0.004 from the dipolar fields between the atoms (without a sample's shape). Half the change in each element's spin–orbit energy is Mg +0.000, V −0.011, Rh +0.090. That splits what two elements cause together equally between them, and would add up to the first part if second order were exact.", "Orbital moments are means over a site's atoms, projected on orthogonalised (Löwdin) atomic orbitals, in second variation, and positive where parallel to the atom's spin.", "The dipolar part is summed over the spin density of the run without spin–orbit coupling. It leaves out each atom's field on itself, taking an atom to be all the points that lie nearest to it. With touching spheres as the atoms, it would be +0.003 meV per magnetic atom, in place of +0.004.", "In its projected form, r²SCAN sees the spin density only along the direction that is being tested, so a tilt of the spins away from that direction has no exchange field.", "The finest k-mesh has 1,600 points. The directions' energies are summed on it by tetrahedra, which have no smearing but converge more slowly with the k-mesh. The density, the spin and orbital moments and the elements' shares have a Gaussian smearing of 0.1 eV. The PAW data and the cutoff, of 495 eV, are the defaults of the DFT code.", "The remaining notes are on the crystal's structure and ground state.", "In its magnetic order, a distortion strains the crystal by up to 0.3% and shifts atoms by up to 0.10 Å, which is averaged out in the structure that is given."]}, "run_times": {"this_property": ["r²SCAN single point (16 atoms, 200 k-points, spin-polarised): 36 s on 8 vCPUs (Intel Xeon).", "NumPy and SciPy, dipolar sum over the spin density: 7 s on 8 vCPUs (Intel Xeon).", "r²SCAN single point with force-theorem magnetic anisotropy, continued from the converged state (16 atoms, 200 k-points, 1,600-point k-mesh for the non-self-consistent bands, spin-polarised): 9.2 min on 8 vCPUs (Intel Xeon).", "Together these used 79 vCPU-minutes."]}}